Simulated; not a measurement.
{"formula": "Zr5MnZn4", "space_group": "P4/mmm", "property": "electric field gradients and quadrupole couplings", "method": {"name": "r²SCAN", "program": "dft", "known_error": "In our tests on 74 crystals, none a known magnet or with a U, 83 quadrupole couplings lay typically 10% from the measured ones, but small ones can be far off, and in four salts with nearly degenerate d orbitals Fe's Mössbauer splittings were mostly 1.6 to 3 times too large."}, "notes": ["The gradients are for atoms at rest. Vzz is the tensor's principal value of largest size. A coupling is the size of eQVzz/h, for the isotope's tabulated quadrupole moment Q (Stone, IAEA, INDC(NDS)-0833, 2021). A site's number counts its element's sites in the structure's order.", "The remaining notes are on the crystal's structure and ground state.", "r²SCAN can give a metal moments that are too large, or that the real one lacks, and can choose the wrong order."], "caution": "Some of these results are doubtful; see the notes after them.", "structure": {"cell": {"a": 3.316, "c": 16.786}, "sites": [["Zr", "1a", 0, 0, 0], ["Zr", "2g", 0, 0, 0.1988], ["Zr", "2g", 0, 0, 0.3993], ["Mn", "1d", 0.5, 0.5, 0.5], ["Zn", "2h", 0.5, 0.5, 0.0991], ["Zn", "2h", 0.5, 0.5, 0.2978]], "relaxed_in": "r²SCAN", "starting_structure": "a calculated one from the Alexandria database"}, "values": {"sites": {"Zr1": {"Vzz_1e21_V_per_m2": -0.42, "asymmetry": 0.0, "isotope": "91Zr", "quadrupole_coupling_size_MHz": 1.81, "highest_NQR_line_MHz": 0.542}, "Zr2": {"Vzz_1e21_V_per_m2": 0.47, "asymmetry": 0.0, "isotope": "91Zr", "quadrupole_coupling_size_MHz": 2.0, "highest_NQR_line_MHz": 0.599}, "Zr3": {"Vzz_1e21_V_per_m2": 0.37, "asymmetry": 0.0, "isotope": "91Zr", "quadrupole_coupling_size_MHz": 1.57, "highest_NQR_line_MHz": 0.472}, "Mn": {"Vzz_1e21_V_per_m2": -1.38, "asymmetry": 0.0, "Vzz_axis": "along c", "isotope": "55Mn", "quadrupole_coupling_size_MHz": 11.0, "highest_NQR_line_MHz": 3.31}, "Zn1": {"Vzz_1e21_V_per_m2": null}, "Zn2": {"Vzz_1e21_V_per_m2": null}}}, "ground_state": {"method": "r²SCAN", "program": "dft", "energy_above_hull_meV_per_atom": 31, "magnetic_order": "antiferromagnetic", "kind_of_order_is_decided_in_this_method": false}, "notes_on_the_results": {"notes": ["In 10²¹ V/m², Vzz comes out as +0.2 (asymmetry 0.00) at Zn1 and +0.18 (asymmetry 0.00) at Zn2. That isn't given as a value, since it changes much with the k-points.", "At Mn, a coarser mesh of k-points changes the gradient by 6%.", "By Löwdin's projections, Mn's d orbitals hold 5.67 electrons, and dxy + dx²−y² − (dxz + dyz)/2 − dz² is −0.09, with z along the axis of Vzz. These counts move charge from anions to cations, so they compare only between sites with like neighbours, and to about 0.03 electron. A positive imbalance makes Vzz more positive, but uneven p orbitals, which aren't counted, often outweigh it.", "At Zr1, Zr2 and Zr3, a coarser mesh of k-points may change the gradient by up to a quarter, or by 0.04 × 10²¹ V/m² where it is small.", "The gradients are those of the magnetic state, whose order, uneven filling of the orbitals or slight distortion can give a site a gradient or an asymmetry that the structure's symmetry forbids. Where it makes a site's atoms differ, the largest is given. Vzz runs from −0.42 to −0.41 at Zr1, from +0.34 to +0.37 at Zr3 and from +0.17 to +0.18 at Zn2. An NQR line leaves out the hyperfine field of that order, which would split it.", "The remaining notes are on the crystal's structure and ground state.", "The magnetic order is undecided, since the lowest states are too close to rank with confidence."]}, "run_times": {"this_property": ["r²SCAN single point with electric field gradients, 2 runs (40 atoms, spin-polarised): 2.9 min (169 k-points) and 3.3 min (242 k-points) on 16 vCPUs.", "r²SCAN single point (40 atoms, 242 k-points, spin-polarised): 4.9 min on 16 vCPUs (AMD EPYC).", "Together these used 3.0 vCPU-hours."]}}